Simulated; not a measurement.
{"formula": "Na10O3Br4", "space_group": "I4/mmm", "property": "relaxed structure and formation energy", "method": {"name": "r²SCAN", "program": "dft", "known_error": "On oxides and halides in our tests, it missed measured formation enthalpies by 0.07 eV per atom and volumes by 1% on average. Its competing phases and elements may have used any of our builds. Put on one zero, their energies agreed within 0.13 meV per atom in nine of ten, but about one magnetic run in fifty ended in another state."}, "notes": ["A learned potential took the relaxation's first steps, and DFT finished it. No distortion of lower symmetry was looked for, except any that an order of spins or orbitals brings, so the crystal may be unstable against one.", "The hull is built from a list of measured and predicted phases of these elements, in the same method. Most of those were relaxed by a learned potential and then loosely by DFT, which in a few left the potential's cell as it was.", "A label such as Na1 counts that element's sites, in the structure's order.", "The formation energy is relative to bcc Na, O₂ molecules and solid Br₂.", "Our list of phases has no other structure of this formula, so none was compared.", "The gap in r²SCAN is typically 20 to 30% too narrow, by our tests."], "structure": {"cell": {"a": 4.517, "c": 32.961}, "sites": [["Na", "4c", 0, 0.5, 0], ["Na", "4e", 0, 0, 0.069], ["Na", "4e", 0, 0, 0.2062], ["Na", "8g", 0, 0.5, 0.1378], ["O", "2a", 0, 0, 0], ["O", "4e", 0, 0, 0.138], ["Br", "4e", 0, 0, 0.2949], ["Br", "4e", 0, 0, 0.4312]], "relaxed_in": "r²SCAN", "before_relaxation": {"source": "a calculated one from the Alexandria database", "space_group": "I4/mmm", "cell": {"a": 4.59, "c": 33.49}, "sites": [["Na", "4c", 0, 0.5, 0], ["Na", "4e", 0, 0, 0.0691], ["Na", "4e", 0, 0, 0.2063], ["Na", "8g", 0, 0.5, 0.1381], ["O", "2a", 0, 0, 0], ["O", "4e", 0, 0, 0.1381], ["Br", "4e", 0, 0, 0.2945], ["Br", "4e", 0, 0, 0.4312]]}}, "values": {"formation_energy_eV_per_atom": -1.587, "energy_above_hull_meV_per_atom": 1, "cohesive_energy_eV_per_atom": 3.03, "band_gap_eV": 2.62, "gap_is_direct": true, "least_direct_gap_eV": 2.62, "density_g_per_cm3": 2.95, "volume_Å3_per_atom": 19.78, "magnetic_order": "none", "dimensions_of_bonding": 3, "is_polar": false, "nearest_neighbours_Å": {"Na–O": 2.25, "Na–Br": 2.92}, "neighbours": {"Na1, Na2 and Na4": "2 O at 2.26 to 2.27 Å (180° apart), 8 Na at 3.19 to 3.20 Å and 4 Br at 3.17 to 3.20 Å [NaO₂Br₄ octahedron]", "Na3": "1 O at 2.25 Å, 5 Br (1 at 2.92 and 4 at 3.19 Å) and 4 Na at 3.19 Å [NaOBr₅ octahedron]", "O1 and O2": "6 Na at 2.25 to 2.27 Å", "Br1": "9 Na (1 at 2.92, 4 at 3.17 and 4 at 3.19 Å)", "Br2": "12 Na (4 at 3.19 and 8 at 3.20 Å)"}, "lowest_mixture_of_other_formulas": [{"formula": "Na3OBr", "space_group": "Pm-3m", "share_of_atoms": 0.882, "formation_energy_eV_per_atom": -1.559, "structure_is_from": "the Materials Project"}, {"formula": "NaBr", "space_group": "Fm-3m", "share_of_atoms": 0.118, "formation_energy_eV_per_atom": -1.807, "structure_is_from": "the Materials Project"}], "energy_above_that_mixture_meV_per_atom": 1}, "notes_on_the_results": {"notes": ["Through their 2 O and 4 Br, Na1 and Na2 each share faces with 8 Na, edges with 4 Na, and corners with 22 Na (Na–O/Br–Na 120 to 180°). Through its 1 O and 5 Br, Na3 shares faces with 4 Na, edges with 8 Na, and corners with 17 Na (Na–O/Br–Na 121 to 180°). Through its 2 O and 4 Br, Na4 shares faces with 8 Na, edges with 3 Na, and corners with 18 Na (Na–O/Br–Na 120 to 180°).", "The relaxed crystal is itself among the listed phases, one from Alexandria.", "No moments survive from a start with parallel spins.", "The band gap is direct, at Γ."]}, "run_times": {"relaxation_and_ground_state": ["The learned potential PET-MAD, first guess at the structure, which DFT may not use (17 atoms): 12 s on 4 vCPUs (Intel Xeon).", "r²SCAN single point, 2 runs (17 atoms): 10 s (25 k-points, spin-polarised) and 12 s (128 k-points) on 4 vCPUs (AMD EPYC).", "r²SCAN relaxation (17 atoms, 25 k-points, 4 steps): 10 s on 4 vCPUs (AMD EPYC).", "r²SCAN single point with band energies (17 atoms, 25 k-points, bands at 49 k-points): 14 s on 16 vCPUs (Intel Xeon).", "r²SCAN single point with band energies (17 atoms, 25 k-points, bands at 3 k-points): 7 s on 4 vCPUs (Intel Xeon).", "Together these used 7.1 vCPU-minutes."]}}